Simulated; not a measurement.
{"film": "amorphous In–Zn oxide (In:Zn = 1:2)", "defect": "one added H", "method": "Plane-wave PAW DFT in VASP 6.6.1, with the potentials In_d, Ga_d_GW, Zn, O and H, at 450 eV, in a periodic amorphous cell of about 72 metal atoms, made self-consistent at the one k-point (¼, ¼, ¼). Each run begins with a rough one in PBEsol, which in a charged cell gives a BRMIX warning, as it starts from neutral atoms. Every run is a single point at a structure that r²SCAN relaxed in our DFT code, in a cell that a learned potential had quenched. A defect's structure is a minimum from a search about one site. It needn't be the lowest there, nor its charge the stable one. The cell has one defect for about 100 O, and a uniform background cancels any charge. Its O are matched to the perfect film's by the least movement, which also names any vacant site, and a distance from the defect is from the nearest of that site and its H. r²SCAN and LAK are meta-GGAs, and HSE06 is a screened hybrid. A shift is a core electron's binding energy, as XPS sees it, less its element's mean in the perfect cell. An initial-state shift has no hole, and is that of the depth of r²SCAN's 1s level, for the metals too. A shift with the hole comes from the cost in total energy of taking an electron from one atom's O 1s, In 3d, Ga 2p or Zn 2p shell and out of the cell, while the valence electrons relax, without spin, and the atoms and the other core electrons are held. That cost less the 1s level's depth is set against its mean over eight O, or two atoms of that metal, drawn at random from the perfect cell, and the difference is added to the initial-state shift. A defect's cell is aligned with the perfect one on the levels of the half of the atoms that lie furthest from the defect. The atoms described are any hydroxyl's O, the nearest metal to any H on metal and, where electrons are trapped, the nearby metal or pair of metals whose spheres gain most s electrons in r²SCAN. Beside an H, those must also match the metals that hold the electrons in our DFT code. If that leaves no O or no metal, the most changed one is added, which is that within 4 Å whose 1s level the defect moves most, up or down. In, Ga and Zn count as bonded to O within 2.65, 2.35 and 2.5 Å, and to H within 2.45, 2.2 and 2.25, and H to O within 1.3.", "film's_making": "The film is modelled by 7 cubic, periodic and stoichiometric cells of 156 atoms, with no surface and no hydrogen of their own. A learned potential cooled each from a melt, at 10 K/ps from 1,900 to 700 K, at no pressure. 1 more of this film's cells was dropped for beginning to crystallise. r²SCAN relaxed the cells to zero pressure, though a cube keeps a shear stress of about 1 GPa, and aged them: it put a vacancy (neutral, and +2) or a proton at each O, or a hydride beside each metal atom, relaxed, undid that and relaxed again, and kept any form that was over 0.04 eV lower with no O–O or metal–metal bond. A wider search can still find lower ones. A sputtered or ALD film isn't made so, and its structure may differ.", "known_errors": "An initial-state shift can have the wrong sign beside a defect: in our first 450 or so defects, r²SCAN's hole added 0.4 to 1.0 eV at a hydroxyl, and took 0.3 to 1.0 eV from a metal with trapped electrons, 0.2 ± 0.1 from a hydride's metal and 0.1 ± 0.2 from an O beside a vacancy. Beside a charged defect that was alone, with no free carriers, the shifts would be roughly 0.2 eV higher for each positive charge and lower for each negative one, which can be 100% of them, and that isn't added. The few drawn atoms leave the zero of the shifts with a hole unsure by about 0.04 eV, or 8% of a shift of 0.5 eV. In five defects' cells, a cutoff of 600 eV or four k-points moved r²SCAN's shifts by at most 0.01 eV, or 2% of their mean size. Between gases, such shifts were within about 5% of those of PySCF with all electrons, though each metal had only two or three gases. No larger cell was tried, and no second code has repeated a film.", "lab_check": "Against hydroxyls' measured O 1s shifts in eight crystalline hydroxides and oxyhydroxides, r²SCAN's were 14% (0.16 eV) off on average, mostly too small, which passes our bar of 25%. LAK's and HSE06's were 12% off. In amorphous InGaZnO₄, ZnGa₂O₄ and ZnAl₂O₄, seven separations of O 1s from a metal's line, less the same in that metal's own oxide, were 92% (0.23 eV) off in r²SCAN, which misses that bar, though the sources themselves scatter by 0.1 to 0.3 eV. The shifts of metal–metal bonds in GaSe and InSe had the right sign and were 33% too small, but are too few for a test. No shift at a vacancy or a hydride was checked.", "series": "XPS shifts: added H atoms in amorphous In–Zn oxide (In:Zn = 1:2)", "cell": {"name": "cell 6, site 130", "atoms_with_no_defect": "In24 Zn48 O84", "side_Å": 12.61, "film's_density_g/cm³": 6.17}, "charge": "−1", "hydrogen_is": "H on metal", "atoms_within_4_Å_of_the_defect_or_described_below,_by_their_numbers_in_this_cell,_xyz_in_Å": "H 156: 0.00 0.00 0.00; Zn 68: -0.95 -0.38 -1.23; Zn 63: 0.39 -1.51 0.67; O 127: -0.56 -0.33 2.65; O 136: -1.45 1.36 -2.02; O 112: 1.71 -2.13 -0.79; O 91: 2.09 -1.25 1.77; O 118: 1.94 1.94 1.25; O 130: -0.80 -2.96 0.56; O 129: 2.06 1.24 -2.00; O 90: -0.04 -0.58 -3.09; Zn 32: -1.24 1.49 2.53; Zn 30: 1.79 2.59 -0.60; Zn 55: 0.35 1.38 -2.91; O 149: -2.49 -1.42 -1.52; O 155: -1.68 2.66 0.96; In 21: 1.48 0.44 2.92; In 8: 1.86 -1.35 -2.73; In 0: 3.40 -1.28 0.10; In 14: -1.88 3.18 -1.20; O 87: 0.23 3.80 -0.86", "about_this_form": ["This form came from a search for H on metal, which usually isn't the lowest at this charge: in r²SCAN a hydroxyl beside a metal–metal bond is often lower."], "atoms": [{"line": "O 1s of atom 127", "is": "the most changed O within 4 Å", "neighbours_(and_how_many_O_each_metal_has)": "Zn at 1.94 Å (4 O), In at 2.14 Å (5 O), In at 2.19 Å (6 O), Zn at 2.50 Å (4 O)", "from_the_defect_Å": 2.73, "in_the_perfect_film": "Zn at 1.98 Å (4 O), Zn at 2.03 Å (4 O), In at 2.20 Å (5 O), In at 2.24 Å (6 O)", "moved_from_there_Å": 0.17, "initial-state_shift_in_r²SCAN_eV": -0.35, "of_which_the_change_from_the_perfect_film_eV": -0.65, "shift_with_the_hole_eV": {"r²SCAN": -0.44, "LAK": -0.43, "HSE06": -0.44}}, {"line": "Zn 2p of atom 68", "is": "the nearest metal to an H on metal", "neighbours": "O at 1.88, 1.98 and 2.08 Å; H at 1.60 Å; nearest metal Zn at 2.58 Å", "from_the_defect_Å": 1.6, "in_the_perfect_film": "O at 1.87, 1.97, 2.00 and 2.09 Å; nearest metal Zn at 2.75 Å", "moved_from_there_Å": 0.31, "initial-state_shift_in_r²SCAN_eV": 0.56, "of_which_the_change_from_the_perfect_film_eV": 0.25, "shift_with_the_hole_eV": {"r²SCAN": 0.18, "LAK": 0.1, "HSE06": 0.14}}], "other_atoms_within_4_Å": {"columns": "the atom (and its neighbours), its distance from the defect in Å, its initial-state shift in r²SCAN, and the change in that from the perfect film, in eV", "rows": ["Zn 63 (4 O and 1 H, was 4 O) 1.69 0.17 0.00", "O 136 (InZn3) 2.84 -0.08 -0.06", "O 112 (In2Zn2) 2.84 -0.44 -0.51", "O 91 (In2Zn2) 3.01 0.21 -0.13", "O 118 (InZn3) 3.02 -0.12 -0.17", "O 130 (Zn3) 3.12 -0.51 -0.08", "O 129 (Zn3, was InZn3) 3.13 -0.36 -0.10", "O 90 (InZn3) 3.14 -0.09 0.05", "Zn 32 (4 O) 3.18 -0.06 -0.09", "Zn 30 (4 O) 3.21 -0.20 -0.11", "Zn 55 (4 O) 3.24 -0.04 -0.03", "O 149 (Zn3) 3.24 -0.42 -0.03", "O 155 (In2Zn2) 3.29 -0.17 -0.04", "In 21 (6 O) 3.30 -0.28 -0.18", "In 8 (5 O, was 6 O) 3.57 -0.17 -0.17", "In 0 (5 O) 3.64 0.15 -0.34", "In 14 (6 O) 3.89 -0.25 0.02", "O 87 (In2Zn2) 3.91 -0.25 0.05"]}, "initial-state_shifts_in_r²SCAN_of_the_cell's_84_O": {"mean_change_from_the_perfect_film_of_the_11_within_4_Å_eV": -0.15, "greatest_eV": {"here": 0.65, "at_the_same_sites_in_the_perfect_film": 0.61}, "number_over_+0.8_eV": {"here": 0, "at_the_same_sites_in_the_perfect_film": 0}}, "rough_addition_to_the_shifts_beside_the_defect_if_it_were_alone,_with_no_background_or_free_carriers,_as_a_point_charge_in_the_film's_calculated_static_permittivity_eV": -0.19, "mean_seconds_for_one_hole_on_16_vCPUs,_with_the_last_two_starting_from_r²SCAN's_orbitals": {"the start in PBEsol": 144, "r²SCAN": 246, "LAK": 358, "HSE06": 1368}, "run_times": ["r²SCAN ground state, with core levels and field gradients, in VASP, 2 runs (156 to 157 atoms): 397 to 563 s each on 16 vCPUs (AMD EPYC, Intel Xeon).", "single points with a core hole in r²SCAN, then LAK, then HSE06, in VASP, 2 runs (157 atoms): 2,079 to 2,155 s each on 16 vCPUs (AMD EPYC, Intel Xeon).", "LAK ground state, with core levels and field gradients, in VASP (157 atoms): 600 s on 16 vCPUs (Intel Xeon).", "HSE06 ground state, with core levels and field gradients, in VASP (157 atoms): 2,190 s on 16 vCPUs (Intel Xeon)."]}